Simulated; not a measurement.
{"formula": "RbTl2UI6", "space_group": "R3", "property": "orbital make-up of the electronic states", "method": {"name": "r²SCAN+U (U = 1 eV on uranium), with Löwdin's projections of the states", "program": "dft", "known_error": "We haven't tested it with a U on an f shell, and without a U another choice of orbitals often changes a share by 10 to 60% of itself, and typically moves a centre by 0.1 eV, or by 0.3 for an early metal's d and 0.7 for a metal's p."}, "notes": ["The DFT code projects the states on free atoms' orbitals, made orthogonal by Löwdin's method, and our own script averages over energy, so counts and shares are approximate.", "A shell's centre is the mean energy of the middle 80% of its filled states, over all its element's atoms, and its marks are the means around their 10% and 90% points. Its count includes its share of the bonds, so a formally empty shell has one too.", "Energies are from the valence-band top, and states are counted down to −12 eV, or −17 for Rb 4p, Tl 6s, Tl 6p, U 6d and I 5p. A shell may have gaps between its marks, so its centre is a mean and needn't be a level. Weight in a distant band can pull a mark far out, and the centre too.", "The U lowers the filled states of the shell that it acts on and raises the empty ones, so these figures depend on its size.", "In reality the 5f states of U are much changed by spin–orbit coupling and by correlation, which are left out, so their figures are only a rough guide.", "The shares of the highest filled and the lowest empty state are means over any states that are degenerate with them. Those within 0.3 eV can differ, since a flatter band nearby can outweigh that state.", "The rest of the states lies in shells that aren't named, such as most elements' outer s, or in no orbital, as between the atoms. Most metals' empty p shells aren't projected on, so their neighbours' counts and shares take in part of that weight.", "The d shell of U is wide enough to take in part of the neighbours' states, so its weight in the filled states can be too high.", "These states are calculated without spin–orbit coupling, which would split I 5p, Rb 4p and Tl 6p.", "The remaining notes are on the crystal's structure and ground state.", "The ground state's moments on uranium are the spins alone, without the orbital moments that spin–orbit coupling brings. The real moments on uranium, and their order, may be quite different, or they may vanish.", "In our tests on UO₂, CeO₂ and CeF₃, the gap in r²SCAN+U was about 1 to 3 eV too narrow (against the measured gaps in Chen and Kaltsoyannis, J. Phys. Chem. C 126, 11426, 2022; Lukens et al., Chemical Science, 2023; and Itoh et al., Journal of Luminescence, 2009).", "With spin–orbit coupling a gap in r²SCAN+U is usually too narrow, so it needn't be nearer the real one than the gap without.", "r²SCAN+U can choose the wrong magnetic order, or give one to a crystal that really has none."], "caution": "The crystal's structure or ground state is in some doubt; see the notes after the results.", "values": {"filled_shells": {"Rb 4p": {"electrons_per_atom": 6.0, "centre_eV": -11.26, "lower_mark_eV": -11.4, "upper_mark_eV": -11.2}, "Tl 6s": {"electrons_per_atom": 2.0, "centre_eV": -4.92, "lower_mark_eV": -5.7, "upper_mark_eV": -1.5}, "Tl 6p": {"electrons_per_atom": 0.9, "centre_eV": null, "lower_mark_eV": null, "upper_mark_eV": -2.0}, "U 6d": {"electrons_per_atom": 1.8, "centre_eV": null, "lower_mark_eV": null, "upper_mark_eV": -2.1}, "U 5f": {"electrons_per_atom": 3.2, "centre_eV": -0.12, "lower_mark_eV": -1.3, "upper_mark_eV": 0.0}, "I 5p": {"electrons_per_atom": 5.4, "centre_eV": -2.34, "lower_mark_eV": -3.3, "upper_mark_eV": -1.6}}, "shares_within_0.3_eV_of_the_valence_band_top_percent": {"U 5f": 93, "I 5p": 6, "Tl 6p": 1}, "shares_within_0.3_eV_of_the_conduction_band_bottom_percent": {"U 5f": 56, "U 6d": 25, "Tl 6p": 9, "I 5p": 5, "the rest": 5}, "shares_of_the_highest_filled_state_percent": {"U 5f": 86, "I 5p": 11, "Tl 6s": 2}, "shares_of_the_lowest_empty_state_percent": {"U 6d": 50, "Tl 6p": 25, "U 5f": 16, "I 5p": 3, "the rest": 6}, "other_spins_edge_below_the_valence_band_top_eV": 1.07, "other_spins_edge_above_the_conduction_band_bottom_eV": 0.38, "top_and_bottom_have_opposite_spins": false}, "structure": {"cell": {"a": 8.762, "c": 22.82}, "sites": [["Rb", "3a", 0, 0, 0], ["Tl", "3a", 0, 0, 0.1956], ["Tl", "3a", 0, 0, 0.7095], ["U", "3a", 0, 0, 0.5118], ["I", "9b", 0.0478, 0.3497, 0.1036], ["I", "9b", 0.0586, 0.6812, 0.2655]], "relaxed_in": "r²SCAN+U (U = 1 eV on uranium)", "starting_structure": "a calculated one from the Alexandria database"}, "ground_state": {"method": "r²SCAN+U", "program": "dft", "energy_above_hull_meV_per_atom": 32, "magnetic_order": "ferromagnetic", "kind_of_order_is_decided_in_this_method": false}, "notes_on_the_results": {"notes": ["Part of Tl 6p lies far down, among the s bands, which pull its lower mark down to −12.5 eV, and can pull its centre too, which comes out at −3.98 eV, so neither is given as a value.", "Part of U 6d lies far down, among the s bands, which pull its lower mark down to −12.5 eV, and can pull its centre too, which comes out at −3.85 eV, so neither is given as a value.", "Rb 4p nowhere holds most of the states, so it has no band of its own.", "The remaining notes are on the crystal's structure and ground state.", "The magnetic order is undecided, since the lowest states are too close to rank with confidence. The spins lie 8.8 Å or more apart and hardly couple, so they would be paramagnetic at all but the lowest temperatures.", "The gap depends on the order: in r²SCAN+U and on the same k-points, another state, with opposed spins and no net moment, has a gap that is 0.08 eV wider.", "The electrons with a U may settle in several states, and this is the lowest that a search found in this cell."]}, "run_times": {"this_property": ["r²SCAN+U single point with density of states (10 atoms, 4×4×4 k-mesh, 8×8×8 k-mesh for the density of states, spin-polarised): 3.5 min on 16 vCPUs (Intel Xeon)."]}}